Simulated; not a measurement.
{"series": "Mo through sheets with no defect", "what_changes": "the sheet", "about": "These values are gathered from the members' own records, and the series may have further members that aren't given here. A pair of members is compared in the methods that have both. The methods disagree on it if two put it in opposite orders, each by more than any stated margin, and it's otherwise too close to tell if one is within that margin. Signs are counted likewise. A percentage is null where the mean size is within the margin. Agreement between methods doesn't show that they're right.", "quantities": [{"quantity": "the barrier for one neutral atom to pass through, from where it lands on the upper face (0 where it falls into the opening; a low one can hide a deep trap, as it leaves out the energy to get away), in eV", "methods_and_checks": ["Plane-wave PAW DFT in our DFT code, on a neutral, free-standing sheet. r²SCAN+rVV10 (in TaS₂ and NbS₂, rev-vdW-DF2) relaxed the minima and paths, which the learned potential PET-MAD-S 1.6 proposed, and the other functionals are single points at its structures. The barriers are unchecked, as we found no measured one for a metal's passage through a known opening. Against related measurements, mostly on supported sheets or bulk crystals, r²SCAN+rVV10 missed two of our marks. Taking a top under the free atom's energy plus 0.3 eV as passable, it gave 4 of 5 reported outcomes (3 of them inferred with DFT's help), but not the only one that was blocked, Au at bilayer silica. For K on graphene it gave a binding 46% (0.46 eV) stronger, and a height just over 7% lower, than those on graphite, against marks of 25% and 7%. It met our marks on 6 bond lengths in graphene's holes (1.2% off on average; 4 are EXAFS fits of N-doped carbon powders) and on adatoms' sites and magnetism (5 of 6 right, but not Co's site). The search can miss a lower path or minimum. A second one, with other random starts and twice the effort, moved 5 of 58 random cases' barriers by over 0.1 eV: one down by 0.4 eV (53%), and four up by 8 to 14%. Another learned potential led DFT to a barrier over 0.1 eV lower in 2 of 27 (by 4 to 5%), and to such a deeper minimum in 1 of 28 (by 7% of its binding). Cells about twice as large moved 10 barriers by 0.05 eV on average (1.5% of their mean, but 45% of the smallest), and their binding energies by up to 7%, though the cases that depend most on the k-mesh weren't among them. In 4 cases VASP, on the same structures, differed by up to 0.02 eV in the barrier (at most 8%) and up to 0.13 eV in the binding energy (29% of that one)."], "members": [{"member": "graphene", "note": "In r²SCAN+rVV10 the cell's moment is 6 μB at the upper landing and 2 at the top, so the barrier assumes that the spin changes freely on the way.", "r²SCAN+rVV10": 7.32, "HSE06+rVV10": 7.73, "rev-vdW-DF2": 6.35, "RPBE": 6.62}, {"member": "hexagonal bilayer SiO₂", "r²SCAN+rVV10": 1.25, "HSE06+rVV10": 1.19, "rev-vdW-DF2": 1.15, "RPBE": 1.7}, {"member": "monolayer 1H-MoSe₂", "note": "A trap lies on the path, out of which the atom has to climb about 1.3 eV in r²SCAN+rVV10, more than the barrier from above. In r²SCAN+rVV10 the cell's moment is 6 μB at the upper landing and 2 at the top, so the barrier assumes that the spin changes freely on the way.", "r²SCAN+rVV10": 0.8, "HSE06+rVV10": 0.87, "rev-vdW-DF2": 0.19, "RPBE": 0.57}, {"member": "monolayer 1H-MoS₂", "note": "A trap lies on the path, out of which the atom has to climb about 3.3 eV in r²SCAN+rVV10, more than the barrier from above. In r²SCAN+rVV10 the cell's moment is 4 μB at the upper landing and 2 at the top, so the barrier assumes that the spin changes freely on the way. At the top an electronic state lies 0.10 eV under the one that the band followed. Its energy is given, though the structure isn't that state's own saddle.", "r²SCAN+rVV10": 2.09, "HSE06+rVV10": 1.69, "rev-vdW-DF2": 1.87, "RPBE": 2.33}, {"member": "monolayer 1H-MoTe₂", "note": "A trap lies on the path, out of which the atom has to climb about 4.0 eV in r²SCAN+rVV10, more than the barrier from above. In r²SCAN+rVV10 the cell's moment is 6 μB at the upper landing and 4 at the top, so the barrier assumes that the spin changes freely on the way.", "r²SCAN+rVV10": 1.07, "HSE06+rVV10": 1.02, "rev-vdW-DF2": 0.71, "RPBE": 0.95}, {"member": "monolayer 1H-NbS₂", "rev-vdW-DF2": 2.05, "r²SCAN+rVV10": 2.19, "RPBE": 1.9}, {"member": "monolayer 1H-TaS₂", "note": "A trap lies on the path, out of which the atom has to climb about 2.5 eV in rev-vdW-DF2, more than the barrier from above.", "rev-vdW-DF2": 2.25, "r²SCAN+rVV10": 2.41, "RPBE": 2.14}, {"member": "monolayer 1H-WSe₂", "note": "A trap lies on the path, out of which the atom has to climb about 1.4 eV in r²SCAN+rVV10, more than the barrier from above. In r²SCAN+rVV10 the cell's moment is 6 μB at the upper landing and 0 at the top, so the barrier assumes that the spin changes freely on the way.", "r²SCAN+rVV10": 1.22, "HSE06+rVV10": 1.4, "rev-vdW-DF2": 0.29, "RPBE": 0.91}, {"member": "monolayer 1H-WS₂", "note": "In r²SCAN+rVV10 the cell's moment is 6 μB at the upper landing and 0 at the top, so the barrier assumes that the spin changes freely on the way.", "r²SCAN+rVV10": 3.12, "HSE06+rVV10": 2.86, "rev-vdW-DF2": 2.4, "RPBE": 3.23}, {"member": "monolayer 1T-HfSe₂", "note": "The finer k-mesh moved r²SCAN+rVV10's binding energy from 3.27 to 2.73 eV, so it probably depends on the cell's size too.", "r²SCAN+rVV10": 2.04, "HSE06+rVV10": 2.13, "rev-vdW-DF2": 1.71, "RPBE": 1.76}, {"member": "monolayer 1T-HfS₂", "note": "The finer k-mesh moved r²SCAN+rVV10's binding energy from 3.46 to 3.06 eV, so it probably depends on the cell's size too.", "r²SCAN+rVV10": 2.85, "HSE06+rVV10": 2.91, "rev-vdW-DF2": 2.53, "RPBE": 2.6}, {"member": "monolayer 1T-PtSe₂", "note": "From above the atom can stop at a height of 2.9 Å, but a way that never rises more than 0.1 eV above that leads on to a minimum that is 2.23 eV lower, in r²SCAN+rVV10 on the coarser k-mesh, if the spin changes freely. So that minimum is taken as the landing. In its deepest minimum the guest has taken the site of one Pt, which it has pushed 1.9 Å away. That minimum still counts, as that atom keeps at least half of its bonds. The finer k-mesh moved r²SCAN+rVV10's binding energy from 4.03 to 3.77 eV, so it probably depends on the cell's size too.", "r²SCAN+rVV10": 1.13, "HSE06+rVV10": 0.99, "rev-vdW-DF2": 0.95, "RPBE": 1.07}, {"member": "monolayer 1T-PtS₂", "note": "From above the atom can stop at a height of 2.5 Å, but a way that never rises more than 0.1 eV above that leads on to a minimum that is 2.27 eV lower, in r²SCAN+rVV10 on the coarser k-mesh. So that minimum is taken as the landing.", "r²SCAN+rVV10": 1.86, "HSE06+rVV10": 1.6, "rev-vdW-DF2": 1.71, "RPBE": 1.84}, {"member": "monolayer 1T-SnS₂", "note": "A trap lies on the path, out of which the atom has to climb about 3.0 eV in r²SCAN+rVV10, more than the barrier from above. In r²SCAN+rVV10 the cell's moment is 4 μB at the upper landing and 0 at the top, so the barrier assumes that the spin changes freely on the way.", "r²SCAN+rVV10": 1.5, "HSE06+rVV10": 1.25, "rev-vdW-DF2": 0.98, "RPBE": 1.13}, {"member": "monolayer 1T-TiS₂", "r²SCAN+rVV10": 1.28, "HSE06+rVV10": 1.33, "rev-vdW-DF2": 1.1, "RPBE": 1.1}, {"member": "monolayer 1T-ZrS₂", "note": "The finer k-mesh moved r²SCAN+rVV10's binding energy from 3.92 to 3.56 eV, so it probably depends on the cell's size too.", "r²SCAN+rVV10": 2.63, "HSE06+rVV10": 2.67, "rev-vdW-DF2": 2.36, "RPBE": 2.36}, {"member": "monolayer GaS", "note": "A trap lies on the path, out of which the atom has to climb about 1.8 eV in r²SCAN+rVV10, more than the barrier from above. The highest hop stays outside the sheet, on one face, so the crossing itself is easier than the barrier. In r²SCAN+rVV10 the cell's moment is 6 μB at the upper landing and 4 at the top, so the barrier assumes that the spin changes freely on the way. The top is a crossing of two electronic states, and not a smooth saddle. Other functionals would put that crossing elsewhere, so their single points there are probably too low.", "r²SCAN+rVV10": 0.43, "HSE06+rVV10": 0.32, "rev-vdW-DF2": 0.16, "RPBE": 0.34}, {"member": "monolayer GaSe", "note": "A trap lies on the path, out of which the atom has to climb about 2.6 eV in r²SCAN+rVV10, more than the barrier from above. In r²SCAN+rVV10 the cell's moment is 6 μB at the upper landing and 4 at the top, so the barrier assumes that the spin changes freely on the way. The top is a crossing of two electronic states, and not a smooth saddle. Other functionals would put that crossing elsewhere, so their single points there are probably too low.", "r²SCAN+rVV10": 0.42, "HSE06+rVV10": 0.31, "rev-vdW-DF2": 0.2, "RPBE": 0.36}, {"member": "monolayer InSe", "note": "A trap lies on the path, out of which the atom has to climb about 1.3 eV in r²SCAN+rVV10, more than the barrier from above. The highest hop stays outside the sheet, on one face, so the crossing itself is easier than the barrier. In r²SCAN+rVV10 the cell's moment is 6 μB at the upper landing and 4 at the top, so the barrier assumes that the spin changes freely on the way. The top is a crossing of two electronic states, and not a smooth saddle. Other functionals would put that crossing elsewhere, so their single points there are probably too low.", "r²SCAN+rVV10": 0.23, "HSE06+rVV10": 0.19, "rev-vdW-DF2": 0.09, "RPBE": 0.25}, {"member": "monolayer h-BN", "note": "In r²SCAN+rVV10 the cell's moment is 6 μB at the upper landing and 0 at the top, so the barrier assumes that the spin changes freely on the way.", "r²SCAN+rVV10": 5.81, "HSE06+rVV10": 6.11, "rev-vdW-DF2": 4.64, "RPBE": 4.94}], "agreement": {"margin": 0.1, "all methods": {"on_each_member's_sign": {"agree": 19, "disagree": 0, "too_close_to_tell": 1}, "on_each_pair's_order": {"agree": 162, "disagree": 11, "too_close_to_tell": 17}}, "rev-vdW-DF2 against r²SCAN+rVV10": {"on_each_member's_sign": {"agree": 19, "disagree": 0, "too_close_to_tell": 1}, "on_each_pair's_order": {"agree": 169, "too_close_to_tell": 17}, "mean_difference": -0.398, "mean_absolute_difference_as_percent_of_the_mean_size": 19.1, "mean_absolute_difference_in_changes_between_members_as_percent_of_their_mean_size": 19.0}, "RPBE against r²SCAN+rVV10": {"on_each_member's_sign": {"agree": 20, "disagree": 0}, "on_each_pair's_order": {"agree": 171, "disagree": 2, "too_close_to_tell": 17}, "mean_difference": -0.177, "mean_absolute_difference_as_percent_of_the_mean_size": 12.5, "mean_absolute_difference_in_changes_between_members_as_percent_of_their_mean_size": 18.0}, "HSE06+rVV10 against r²SCAN+rVV10": {"on_each_member's_sign": {"agree": 18, "disagree": 0}, "on_each_pair's_order": {"agree": 141, "disagree": 1, "too_close_to_tell": 11}, "mean_difference": -0.0267, "mean_absolute_difference_as_percent_of_the_mean_size": 7.8, "mean_absolute_difference_in_changes_between_members_as_percent_of_their_mean_size": 12.5}}}, {"quantity": "the atom's binding energy in the deepest minimum that was found at the opening with the sheet's atoms in their places, from the free atom (positive where it binds), in eV", "methods_and_checks": ["Plane-wave PAW DFT in our DFT code, on a neutral, free-standing sheet. r²SCAN+rVV10 (in TaS₂ and NbS₂, rev-vdW-DF2) relaxed the minima and paths, which the learned potential PET-MAD-S 1.6 proposed, and the other functionals are single points at its structures. The barriers are unchecked, as we found no measured one for a metal's passage through a known opening. Against related measurements, mostly on supported sheets or bulk crystals, r²SCAN+rVV10 missed two of our marks. Taking a top under the free atom's energy plus 0.3 eV as passable, it gave 4 of 5 reported outcomes (3 of them inferred with DFT's help), but not the only one that was blocked, Au at bilayer silica. For K on graphene it gave a binding 46% (0.46 eV) stronger, and a height just over 7% lower, than those on graphite, against marks of 25% and 7%. It met our marks on 6 bond lengths in graphene's holes (1.2% off on average; 4 are EXAFS fits of N-doped carbon powders) and on adatoms' sites and magnetism (5 of 6 right, but not Co's site). The search can miss a lower path or minimum. A second one, with other random starts and twice the effort, moved 5 of 58 random cases' barriers by over 0.1 eV: one down by 0.4 eV (53%), and four up by 8 to 14%. Another learned potential led DFT to a barrier over 0.1 eV lower in 2 of 27 (by 4 to 5%), and to such a deeper minimum in 1 of 28 (by 7% of its binding). Cells about twice as large moved 10 barriers by 0.05 eV on average (1.5% of their mean, but 45% of the smallest), and their binding energies by up to 7%, though the cases that depend most on the k-mesh weren't among them. In 4 cases VASP, on the same structures, differed by up to 0.02 eV in the barrier (at most 8%) and up to 0.13 eV in the binding energy (29% of that one)."], "members": [{"member": "graphene", "r²SCAN+rVV10": 0.3, "HSE06+rVV10": 0.27, "rev-vdW-DF2": 0.35, "RPBE": -0.18}, {"member": "hexagonal bilayer SiO₂", "r²SCAN+rVV10": 0.2, "HSE06+rVV10": 0.16, "rev-vdW-DF2": 0.18, "RPBE": -0.17}, {"member": "monolayer 1H-MoSe₂", "note": "In r²SCAN+rVV10 a minimum with an atom of the sheet out of its place lies 0.95 eV deeper. In its deepest minimum the guest has opened a bond of the sheet, and pushed one Mo 1.5 Å from its site. That minimum still counts, as each atom keeps at least half of its bonds.", "r²SCAN+rVV10": 1.46, "HSE06+rVV10": 2.09, "rev-vdW-DF2": 2.22, "RPBE": 0.83}, {"member": "monolayer 1H-MoS₂", "note": "In r²SCAN+rVV10 a minimum with an atom of the sheet out of its place lies 0.74 eV deeper. At the top an electronic state lies 0.10 eV under the one that the band followed. Its energy is given, though the structure isn't that state's own saddle.", "r²SCAN+rVV10": 1.66, "HSE06+rVV10": 1.67, "rev-vdW-DF2": 2.47, "RPBE": 1.31}, {"member": "monolayer 1H-MoTe₂", "note": "In its deepest minimum the guest has opened a bond of the sheet, and pushed one Mo 1.7 Å from its site. That minimum still counts, as each atom keeps at least half of its bonds.", "r²SCAN+rVV10": 3.81, "HSE06+rVV10": 4.42, "rev-vdW-DF2": 4.56, "RPBE": 3.27}, {"member": "monolayer 1H-NbS₂", "rev-vdW-DF2": 5.71, "r²SCAN+rVV10": 4.38, "RPBE": 4.52}, {"member": "monolayer 1H-TaS₂", "rev-vdW-DF2": 5.22, "RPBE": 4.01}, {"member": "monolayer 1H-WSe₂", "note": "In r²SCAN+rVV10 a minimum with an atom of the sheet out of its place lies 1.37 eV deeper.", "r²SCAN+rVV10": 0.87, "HSE06+rVV10": 1.24, "rev-vdW-DF2": 1.58, "RPBE": 0.15}, {"member": "monolayer 1H-WS₂", "note": "In r²SCAN+rVV10 a minimum with an atom of the sheet out of its place lies 1.32 eV deeper.", "r²SCAN+rVV10": 0.81, "HSE06+rVV10": 0.79, "rev-vdW-DF2": 0.98, "RPBE": 0.31}, {"member": "monolayer 1T-HfSe₂", "note": "The finer k-mesh moved r²SCAN+rVV10's binding energy from 3.27 to 2.73 eV, so it probably depends on the cell's size too.", "r²SCAN+rVV10": 2.73, "HSE06+rVV10": 2.75, "rev-vdW-DF2": 3.89, "RPBE": 2.84}, {"member": "monolayer 1T-HfS₂", "note": "The finer k-mesh moved r²SCAN+rVV10's binding energy from 3.46 to 3.06 eV, so it probably depends on the cell's size too.", "r²SCAN+rVV10": 3.06, "HSE06+rVV10": 3.06, "rev-vdW-DF2": 4.15, "RPBE": 3.1}, {"member": "monolayer 1T-PtSe₂", "note": "In its deepest minimum the guest has taken the site of one Pt, which it has pushed 1.9 Å away. That minimum still counts, as that atom keeps at least half of its bonds. The finer k-mesh moved r²SCAN+rVV10's binding energy from 4.03 to 3.77 eV, so it probably depends on the cell's size too.", "r²SCAN+rVV10": 3.77, "HSE06+rVV10": 3.54, "rev-vdW-DF2": 4.54, "RPBE": 3.6}, {"member": "monolayer 1T-PtS₂", "note": "In its deepest minimum the guest has taken the site of one Pt, which it has pushed 1.9 Å away. That minimum still counts, as that atom keeps at least half of its bonds.", "r²SCAN+rVV10": 4.12, "HSE06+rVV10": 3.81, "rev-vdW-DF2": 4.89, "RPBE": 3.89}, {"member": "monolayer 1T-SnS₂", "note": "In r²SCAN+rVV10 a minimum with an atom of the sheet out of its place lies 1.9 eV deeper.", "r²SCAN+rVV10": 4.35, "HSE06+rVV10": 4.14, "rev-vdW-DF2": 5.68, "RPBE": 4.63}, {"member": "monolayer 1T-TiS₂", "r²SCAN+rVV10": 4.56, "HSE06+rVV10": 4.38, "rev-vdW-DF2": 5.57, "RPBE": 4.54}, {"member": "monolayer 1T-ZrS₂", "note": "The finer k-mesh moved r²SCAN+rVV10's binding energy from 3.92 to 3.56 eV, so it probably depends on the cell's size too.", "r²SCAN+rVV10": 3.56, "HSE06+rVV10": 3.51, "rev-vdW-DF2": 4.62, "RPBE": 3.62}, {"member": "monolayer GaS", "note": "The top is a crossing of two electronic states, and not a smooth saddle. Other functionals would put that crossing elsewhere, so their single points there are probably too low.", "r²SCAN+rVV10": 2.51, "HSE06+rVV10": 2.65, "rev-vdW-DF2": 3.26, "RPBE": 2.33}, {"member": "monolayer GaSe", "note": "The top is a crossing of two electronic states, and not a smooth saddle. Other functionals would put that crossing elsewhere, so their single points there are probably too low.", "r²SCAN+rVV10": 2.86, "HSE06+rVV10": 3.0, "rev-vdW-DF2": 3.61, "RPBE": 2.69}, {"member": "monolayer InSe", "note": "The top is a crossing of two electronic states, and not a smooth saddle. Other functionals would put that crossing elsewhere, so their single points there are probably too low.", "r²SCAN+rVV10": 2.49, "HSE06+rVV10": 2.63, "rev-vdW-DF2": 3.18, "RPBE": 2.25}, {"member": "monolayer h-BN", "r²SCAN+rVV10": 0.25, "HSE06+rVV10": 0.23, "rev-vdW-DF2": 0.26, "RPBE": -0.13}]}]}